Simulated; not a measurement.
{"formula": "MgAg9Ga2", "space_group": "P4/mmm", "property": "relaxed structure and formation energy", "method": {"name": "r²SCAN", "program": "dft", "known_error": "On alloys and other crystals with few anions or none in our tests, it missed measured formation enthalpies by 0.05 eV per atom and volumes by 1.5% on average. Its competing phases and elements may have used any of our builds. Put on one zero, their energies agreed within 0.13 meV per atom in nine of ten, but about one magnetic run in fifty ended in another state."}, "notes": ["A learned potential took the relaxation's first steps, and DFT finished it. No distortion of lower symmetry was looked for, except any that an order of spins or orbitals brings, so the crystal may be unstable against one.", "The hull is built from a list of measured and predicted phases of these elements, in the same method. Most of those were relaxed by a learned potential and then loosely by DFT, which in a few left the potential's cell as it was.", "In our tests the cohesive energies of 22 transition metals missed by 0.4 eV per atom on average, and a compound carries its elements' errors in proportion.", "The states at the Fermi level are averaged over about 0.1 eV.", "A label such as Ag1 counts that element's sites, in the structure's order.", "The formation energy is relative to hcp Mg, fcc Ag and α-Ga.", "Our list of phases has no other structure of this formula, so none was compared."], "values": {"formation_energy_eV_per_atom": -0.028, "energy_above_hull_meV_per_atom": 25, "cohesive_energy_eV_per_atom": 2.8, "band_gap_eV": 0.0, "states_at_fermi_level_per_eV_per_atom": 0.28, "unenhanced_sommerfeld_coefficient_mJ_per_K2_per_mol_of_atoms": 0.65, "density_g_per_cm3": 9.18, "volume_Å3_per_atom": 17.11, "magnetic_order": "none", "dimensions_of_bonding": 3, "is_polar": false, "nearest_neighbours_Å": {"Ag–Ag": 2.87, "Ag–Ga": 2.87, "Mg–Ag": 2.9}, "neighbours": {"Mg": "12 Ag (4 at 2.90 and 8 at 2.91 Å) [cuboctahedron]", "Ag1": "4 Mg at 2.90 Å and 8 Ag at 2.91 Å [cuboctahedron]", "Ag2": "8 Ag (4 at 2.87 and 4 at 2.90 Å) and 4 Ga at 2.87 Å [cuboctahedron]", "Ag3": "8 Ag (4 at 2.87 and 4 at 2.88 Å) and 4 Ga at 2.90 Å [cuboctahedron]", "Ag4": "2 Ga at 2.88 Å, 8 Ag (2 at 2.88, 4 at 2.90 and 2 at 2.91 Å) and 2 Mg at 2.91 Å [cuboctahedron]", "Ga": "12 Ag (4 at 2.87, 4 at 2.88 and 4 at 2.90 Å) [cuboctahedron]"}, "lowest_mixture_of_other_formulas": [{"formula": "Ag7Ga2", "space_group": "P-62m", "share_of_atoms": 0.67, "formation_energy_eV_per_atom": -0.014, "structure_is_by_analogy": true}, {"formula": "MgAg3", "space_group": "Cmcm", "share_of_atoms": 0.305, "formation_energy_eV_per_atom": -0.13, "structure_is_by_analogy": true}, {"formula": "Mg2Ga5", "space_group": "I4/mmm", "share_of_atoms": 0.025, "formation_energy_eV_per_atom": -0.137, "structure_is_from": "the Materials Project"}], "energy_above_that_mixture_meV_per_atom": 25}, "structure": {"cell": {"a": 4.102, "c": 12.201}, "sites": [["Mg", "1a", 0, 0, 0], ["Ag", "1c", 0.5, 0.5, 0], ["Ag", "2e", 0, 0.5, 0.5], ["Ag", "2h", 0.5, 0.5, 0.3352], ["Ag", "4i", 0, 0.5, 0.1697], ["Ga", "2g", 0, 0, 0.335]], "relaxed_in": "r²SCAN", "before_relaxation": {"source": "a calculated one from the Alexandria database", "space_group": "P4/mmm", "cell": {"a": 4.114, "c": 12.511}, "sites": [["Mg", "1a", 0, 0, 0], ["Ag", "1c", 0.5, 0.5, 0], ["Ag", "2e", 0, 0.5, 0.5], ["Ag", "2h", 0.5, 0.5, 0.3349], ["Ag", "4i", 0, 0.5, 0.1682], ["Ga", "2g", 0, 0, 0.3352]]}}, "notes_on_the_results": {"notes": ["The relaxed crystal is itself among the listed phases, one from Alexandria.", "No lower state came from starting with parallel or opposed spins."]}, "run_times": {"relaxation_and_ground_state": ["The learned potential PET-MAD, first guess at the structure, which DFT may not use (12 atoms): 12 s on 4 vCPUs (AMD EPYC).", "r²SCAN single point, 7 runs (12 atoms): from 14 s (144 k-points, light settings) to 31 s (144 k-points, spin-polarised, light settings) on 4 vCPUs (Intel Xeon), summing to 2.6 min.", "r²SCAN single point, 4 runs (24 atoms, 72 k-points, spin-polarised, light settings): 12 to 20 s each on 16 vCPUs (AMD EPYC), summing to 62 s.", "r²SCAN relaxation, 2 runs (12 atoms): 8 s (243 k-points, 6 steps) and 17 s (432 k-points, 5 steps) on 16 vCPUs (AMD EPYC).", "r²SCAN single point with band energies (12 atoms, 256 k-points, bands at 130 k-points): 48 s on 16 vCPUs (Intel Xeon).", "Together these used 47 vCPU-minutes."]}}